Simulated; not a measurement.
{"formula": "GaTa2V2Se8", "space_group": "Imm2", "property": "refractive index and optical absorption", "method": {"name": "r²SCAN by independent particles, moved to HSE06's gap, without excitons, local fields, phonons or spin–orbit coupling", "program": "dft", "known_error": "We have no test on magnets, and in our tests on 54 other crystals with direct gaps over 1.2 eV, it missed the refractive index measured below the gap by 3% on average."}, "notes": ["In a magnet one shift for all transitions is crude, and those within an ion's own shell, which colour many such crystals, are missing. Its magnetic order, with its orbitals, has less symmetry than the given structure, and so adds to any difference between polarisations. Domains, or warmth, would average that part out.", "Spin–orbit coupling, which is left out, may change the gap and this spectrum.", "HSE06 can open a false gap in a magnetic chalcogenide, pnictide or intermetallic compound of V, Cr, Fe, Co or Ni that is really a metal, or make a real gap far too wide: in one of our tests three times the measured one.", "The onsets share the error of HSE06's gap. In our tests on 44 magnetic insulators of 3d metals, HSE06 missed the measured gap, mostly an edge of absorption, by 0.7 eV on average, and was usually too wide.", "The remaining notes are on the crystal's structure and ground state.", "r²SCAN can choose the wrong magnetic order, or give one to a crystal that really has none."], "caution": "The crystal's structure or ground state is in some doubt; see the notes after the results.", "values": {"refractive_index_at_long_wavelengths": 3.28, "electronic_permittivity": 10.8, "refractive_index_at_589_nm": 3.42, "refractive_index_at_589_nm_by_polarisation": {"along a": 3.78, "along b": 3.13, "along c": 3.33}, "birefringence_at_long_wavelengths": 0.129, "birefringence_at_589_nm": 0.644, "abbe_number": null, "onset_of_direct_absorption_at_1_per_μm_eV": 1.12, "onset_above_band_gap_eV": 0.27, "onset_of_direct_absorption_at_10_per_μm_eV": 1.77, "direct_absorption_at_589_nm_per_μm": 9.7, "efficiency_of_an_ideal_solar_cell_0.5_μm_thick_by_direct_absorption_percent": 22.3}, "structure": {"cell": {"a": 7.38, "b": 7.437, "c": 10.37}, "sites": [["Ga", "2a", 0, 0, 0], ["Ta", "4c", 0.2094, 0, 0.3948], ["V", "4d", 0, 0.223, 0.6062], ["Se", "4c", 0.2593, 0, 0.6272], ["Se", "4c", 0.272, 0, 0.1301], ["Se", "4d", 0, 0.2627, 0.363], ["Se", "4d", 0, 0.2685, 0.8616]], "relaxed_in": "r²SCAN", "starting_structure": "a guess, made by putting other elements into another crystal's structure, and relaxing or resizing it with learned potentials"}, "ground_state": {"method": "r²SCAN", "program": "dft", "energy_above_hull_meV_per_atom": 0, "magnetic_order": "ferrimagnetic", "kind_of_order_is_decided_in_this_method": false}, "notes_on_the_results": {"notes": ["Every transition is moved up by 0.47 eV, which makes the least direct gap 1.11 eV, as in HSE06. The band gap in HSE06 is 0.85 eV, and without a phonon or the flip of a spin nothing is absorbed between the two.", "The transition across r²SCAN's least direct gap is weak: its Kane energy 2|p|²/m is 0.04 eV, as a mean over polarisations (0.00 along a, 0.00 along b and 0.11 along c). The first transition at that point whose mean Kane energy is 1 eV or more lies 1.41 eV higher.", "The polarisations' onsets lie close together: their spread, from where one reaches 1 per μm to where all do, is 0.05 eV.", "Up to 8 eV, the mean ε₂, smoothed by 0.1 eV, has peaks of 4.9 at 1.9 eV, 9.6 at 3.4 eV and 10 at 5.3 eV.", "Light of 589 nm lies above the direct gap, so the index there is the real part of a complex one, which we haven't tested and which can change fast with the wavelength. The mean index doesn't rise from 656 nm to 486, where it is 3.47 and 3.47, so it has no Abbe number.", "Sunlight (AM1.5G) offers 52.4 mA/cm² above the band gap of 0.85 eV, of which a film 500 nm thick on a mirror, with no reflection at its front, absorbs 43.6 by direct transitions. With only the radiative loss of a perfect absorber with that gap, a film's efficiency would be 22.3%.", "The remaining notes are on the crystal's structure and ground state.", "The magnetic order is undecided, since the runs disagree on how the lowest states rank.", "In its magnetic order, a distortion shifts atoms by up to 0.04 Å, which is averaged out in the structure that is given.", "Calculated moments can open a gap as narrow as this crystal's in one that is really a metal, as r²SCAN's do in TaSe₂, though a real gap may also be wider."]}, "run_times": {"this_property": ["HSE06 single point with band energies (26 atoms, 18 k-points, bands at 8 k-points, spin-polarised): 2.3 min on 32 vCPUs (AMD EPYC).", "PBEsol+U single point (26 atoms, 4 k-points, spin-polarised): 22 s on 4 vCPUs (AMD EPYC).", "HSE06 single point (26 atoms, 18 k-points, spin-polarised): 1.7 min on 32 vCPUs (AMD EPYC).", "r²SCAN single point with independent-particle optics (26 atoms, 72 k-points, 36-point k-mesh for the optics, 341 bands, k·p interpolation between the k-points, spin-polarised): 2.2 min on 16 vCPUs (AMD EPYC).", "r²SCAN single point with independent-particle optics (26 atoms, 72 k-points, 1 k-point for the optics, 78 empty bands, spin-polarised): 2.8 min on 16 vCPUs (AMD EPYC).", "Together these used 3.4 vCPU-hours."]}}